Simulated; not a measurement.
{"formula": "LaBiO3", "space_group": "C2/c", "property": "spontaneous polarisation and its reversal", "method": {"name": "the symmetry of the structure as r²SCAN relaxed it, within 0.03 Å", "program": "dft", "known_error": "A shallow polar well can be lost in this method, as that of SbSI, a real ferroelectric, was in our tests."}, "notes": ["The values leave out spin–orbit coupling.", "The remaining notes are on the crystal's structure and ground state.", "With spin–orbit coupling a gap in r²SCAN is usually too narrow, so it needn't be nearer the real one than the gap without."], "caution": "The crystal's structure or ground state is in some doubt; see the notes after the results.", "structure": {"cell": {"a": 10.964, "b": 6.591, "c": 11.242, "beta": 108.61}, "sites": [["La", "4c", 0.25, 0.25, 0], ["La", "4e", 0, 0.2439, 0.25], ["Bi", "8f", 0.1347, 0.3526, 0.6375], ["O", "8f", 0.074, 0.3449, 0.0788], ["O", "8f", 0.1491, 0.4564, 0.8185], ["O", "8f", 0.1819, 0.0482, 0.3651]], "relaxed_in": "r²SCAN", "starting_structure": "a calculated one from the Alexandria database"}, "values": {"spontaneous_polarisation_μC_per_cm2": 0}, "ground_state": {"method": "r²SCAN", "program": "dft", "energy_above_hull_meV_per_atom": 89, "magnetic_order": "none"}, "notes_on_the_results": {"notes": ["The polar starting structure relaxes into one that isn't polar, and so has nothing to reverse.", "The remaining notes are on the crystal's structure and ground state.", "The crystal's relaxation began in space group Cc with 20 atoms in the primitive cell, and ended within 0.03 Å of the higher symmetry of space group C2/c.", "Another structure of this formula, one built by analogy with a form of LaAsO₃, in space group P2_1/m, lies 10 meV per atom below the crystal.", "Without spin–orbit coupling, a wide gap in r²SCAN of an oxide of Bi is typically within about 10% of the measured edge of absorption."]}}